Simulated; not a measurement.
{"formula": "C12H18N2Zn", "space_group": "P-1", "property": "Bader charges", "method": {"name": "r²SCAN+rVV10, with Bader's analysis of the density", "program": "our DFT code", "known_error": "In our tests on over 100 crystals, our DFT code's and VASP's mean charges of an element differed by 0.01 e in the median, and by about 0.3 e at most, in perchlorates, where our DFT code's match a calculation with all the electrons."}, "notes": ["Sites are numbered by element in the order of the structure's list, and are given only where an element's atoms differ by 0.05 e or more.", "A Bader charge is not an oxidation state: in a salt it's usually smaller, and in an alloy it also counts how the atoms share the space.", "Our own script averages the atoms' charges, and gives any maximum of the density on a bond between two like atoms of a non-metal or metalloid to those atoms.", "The remaining notes are on the crystal's structure and ground state.", "In a crystal of molecules, the gap in r²SCAN+rVV10 was typically 35 to 45% narrower than by G₀W₀ in our tests."], "values": {"mean_charges_e": {"N": -1.32, "H": 0.01, "Zn": 1.02, "C": 0.12}, "charges_of_unlike_sites_e": {"N1": -1.29, "N2": -1.35, "H1": -0.04, "H2": 0.02, "H3": -0.01, "H4": -0.01, "H5": -0.01, "H6": 0.06, "H7": -0.02, "H8": 0.02, "H9": -0.03, "H10": -0.03, "H11": -0.02, "H12": 0.01, "H13": 0.01, "H14": 0.07, "H15": 0.04, "H16": 0.06, "H17": 0.04, "H18": 0.03, "C1": -0.02, "C2": -0.19, "C3": -0.02, "C4": 0.34, "C5": -0.02, "C6": 0.39, "C7": 0.64, "C8": 0.38, "C9": 0.01, "C10": -0.06, "C11": 0.0, "C12": -0.06}, "mean_basin_volumes_Å3": {"N": 13.2, "H": 7.1, "Zn": 13.8, "C": 9.4}}, "structure": {"cell": {"a": 8.236, "b": 8.63, "c": 9.144, "alpha": 105.19, "beta": 103.45, "gamma": 105.27}, "sites": [["N", "2i", 0.1829, 0.0558, 0.3198], ["N", "2i", 0.1886, 0.9971, 0.5996], ["H", "2i", 0.0067, 0.5915, 0.8162], ["H", "2i", 0.0861, 0.1232, 0.1187], ["H", "2i", 0.1007, 0.5928, 0.1462], ["H", "2i", 0.0796, 0.4059, 0.503], ["H", "2i", 0.1572, 0.5867, 0.3436], ["H", "2i", 0.1468, 0.8986, 0.7834], ["H", "2i", 0.2, 0.389, 0.9849], ["H", "2i", 0.2232, -0.0018, 0.0968], ["H", "2i", 0.2156, 0.5935, 0.6676], ["H", "2i", 0.3002, 0.578, 0.9504], ["H", "2i", 0.2937, 0.4215, 0.6145], ["H", "2i", 0.3299, 0.3789, 0.2723], ["H", "2i", 0.358, 0.3948, 0.883], ["H", "2i", 0.3825, 0.7629, 0.2513], ["H", "2i", 0.449, 0.2748, 0.1697], ["H", "2i", 0.4253, 0.8002, 0.6026], ["H", "2i", 0.4955, 0.0865, 0.9452], ["H", "2i", 0.4639, 0.6206, 0.4934], ["Zn", "2i", 0.0073, 0.8723, 0.3605], ["C", "2i", 0.047, 0.5501, 0.2332], ["C", "2i", 0.099, 0.3795, 0.738], ["C", "2i", 0.1753, 0.4526, 0.6237], ["C", "2i", 0.2051, 0.1038, 0.1813], ["C", "2i", 0.2469, 0.437, 0.8972], ["C", "2i", 0.2412, 0.9782, 0.7452], ["C", "2i", 0.3281, 0.137, 0.4419], ["C", "2i", 0.3398, 0.1047, 0.5879], ["C", "2i", 0.3708, 0.2666, 0.2502], ["C", "2i", 0.4205, 0.0737, 0.8264], ["C", "2i", 0.4719, 0.2563, 0.4092], ["C", "2i", 0.4838, 0.1543, 0.7258]], "relaxed_in": "r²SCAN+rVV10", "starting_structure": "a measured one from the Crystallography Open Database"}, "ground_state": {"method": "r²SCAN+rVV10", "program": "our DFT code", "energy_above_hull_meV_per_atom": 135, "magnetic_order": "none"}, "notes_on_the_results": {"notes": ["The remaining notes are on the crystal's structure and ground state.", "Its volume ends 5% smaller than in the measured structure from which it began. The calculation leaves out thermal and zero-point expansion."]}, "run_times": {"this_property": ["Our DFT code, r²SCAN+rVV10 single point with Bader charges (66 atoms, 80 k-points): 35 s on 16 vCPUs (Intel Xeon)."]}}